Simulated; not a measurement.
{"formula": "Sr2ZnMoO6", "space_group": "I4/m", "property": "point defect", "of": {"defect": "Li on Sr's site"}, "method": {"name": "DD-RSH-CAM supercell at one k-point, with the atoms held where r²SCAN left them after a search in PBEsol, and corrected for its size", "program": "VASP 6.6.1, with our DFT code for the band gap and the permittivities, and pydefect 0.10.1 for the correction", "known_error": "Four deep acceptors' levels were 0.4 to 1.2 eV deeper than measured."}, "notes": ["Charges from +3 to −1 were calculated, in a supercell of 60 atoms whose images lie 9.7 Å apart. There, at one mean-value k-point, away from Γ, VASP relaxed 16 defect structures with PBEsol, and then, with r²SCAN, the best at each charge that the defect held. A relaxation stops, often at its first step in the second functional, once it is predicted to gain under 4 meV more in the first or 8 meV in the second, and that gain is counted. One that runs out of steps may have up to 50 meV left. The size correction (after Kumagai and Oba) uses a static permittivity of 30 to 37 by axis.", "VASP then ran DD-RSH-CAM on three of the defect's structures and on the perfect cell, with the atoms held. Those are the states that were stable in r²SCAN or might become so, and the hybrid hasn't tested any other charge. The valence-band top is the perfect cell's highest level, moved by r²SCAN's step from its k-point to the true top, and the gap of 4.7 eV is DD-RSH-CAM's by our DFT code. DD-RSH-CAM's share of exact exchange falls from 100% at short range to 21% at long range, which is the inverse of the crystal's electronic permittivity, and is half way between at 0.3 Å. Where a band edge is made of d levels whose shell isn't full, DD-RSH-CAM's gap can be far too wide: by 1 to 3 eV in the monoxides from MnO to NiO (Liu et al., 2020, J. Phys.: Condens. Matter 32, 015502). In our tests it is 0.7 eV too wide in TiO₂, whose shell is empty, and in LiCoO₂, whose cobalt has no moment, it is 6.5 eV where HSE06 gives 4.2.", "This Li has no valence electron left to give once the defect's charge is −1, so at +1 the further holes are on the host's atoms. Only the nearest neighbours are listed, so longer bonds may be left out.", "The remaining notes are on the crystal's structure and ground state.", "The gap in r²SCAN is typically 20 to 30% too narrow, by our tests."], "caution": "Some of these results are doubtful; see the notes after them.", "values": {"host_band_gap_eV": 4.7, "stable_charges": [1, -1], "transition_levels": [{"charges": "+1/-1", "above_valence_band_eV": 2.03, "below_conduction_band_eV": 2.67}]}, "structure": {"cell": {"a": 5.562, "c": 8.019}, "sites": [["Sr", "4d", 0, 0.5, 0.25], ["Zn", "2a", 0, 0, 0], ["Mo", "2b", 0, 0, 0.5], ["O", "4e", 0, 0, 0.2607], ["O", "8h", 0.2189, 0.302, 0]], "relaxed_in": "r²SCAN", "starting_structure": "a measured one from the Crystallography Open Database"}, "ground_state": {"method": "r²SCAN", "program": "our DFT code", "energy_above_hull_meV_per_atom": 3, "magnetic_order": "none"}, "notes_on_the_results": {"notes": ["As the Fermi level rises through the gap, the defect's charge goes from +1 to −1. (+1/−1) lies 2.03 eV above the valence-band top and 2.67 eV below the conduction-band bottom. It takes more than one electron at once (negative U), and there the charge 0 lies 0.29 eV higher.", "Counting from the valence-band top, the study from r²SCAN's energies, in HSE06's gap of 3.6 eV, has (+1/−1) at 0.96 eV. That puts (+1/−1) 2.68 eV below HSE06's conduction-band bottom.", "At a charge of −1, it has 6 O at 1.98 to 3.09 Å, where Sr had 12 O at 2.59 to 3.05 Å (of which 6 O are now 2.98 to 3.74 Å away), and lies 0.9 Å off the site. At a charge of +1, it has 7 O at 1.99 to 3.03 Å, where Sr had 12 O at 2.59 to 3.05 Å (of which 5 O are now 3.21 to 3.69 Å away), and lies 0.8 Å off the site, and one O atom has moved 1.6 Å off its site, and two O have formed a bond of 1.51 Å.", "At a charge of +1, DD-RSH-CAM leaves a force of 1.9 eV/Å, net of any in the perfect cell, on an atom, so that state might gain up to some tenths of an eV by relaxing."]}, "run_times": {"this_property": ["Our DFT code, r²SCAN DFPT permittivity and Born charges with their ground state (10 atoms, 5×5×5 k-mesh, further k-points of its own for the field's response): 10 s on 16 vCPUs (AMD EPYC).", "Our DFT code, RPA@r²SCAN dielectric matrix at one q-point with its ground state (10 atoms, 4 k-points, 1,113 empty bands, 150 eV screening cutoff): 14 s on 16 vCPUs (AMD EPYC).", "Our DFT code, DD-RSH-CAM single point (10 atoms, 4×4×4 k-mesh): 24 s on 16 vCPUs (AMD EPYC).", "Our DFT code, DD-RSH-CAM's screened stand-in single point with band energies (10 atoms, 4×4×4 k-mesh, bands at 4 k-points): 48 s on 16 vCPUs (AMD EPYC).", "Our DFT code, r²SCAN single point (10 atoms, 4×4×4 k-mesh): 12 s on 4 vCPUs (AMD EPYC 7R43).", "Our DFT code, HSE06 single point with band energies (10 atoms, 4×4×4 k-mesh, bands at 4 k-points): 35 s on 16 vCPUs (AMD EPYC).", "Our DFT code, r²SCAN single point with band energies (10 atoms, 6×6×6 k-mesh, bands at 4 k-points): 8 s on 4 vCPUs (AMD EPYC).", "Our DFT code, r²SCAN DFPT Γ-point phonons, permittivity and Born charges with their ground state (10 atoms, 5×5×5 k-mesh, further k-points of its own for the field's response): 21 s on 16 vCPUs (AMD EPYC).", "pydefect, finite-size charge corrections, 30 runs: 2 to 4 s each on 4 vCPUs, summing to 88 s.", "Its runs, timed or not, include those on the perfect crystal, and the semilocal search for the defect's structures."]}}